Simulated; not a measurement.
{"formula": "ScTaPt2Sn2", "space_group": "Pmn2_1", "property": "relaxed structure and formation energy", "method": {"name": "r²SCAN", "program": "dft", "known_error": "On alloys and other crystals with few anions or none in our tests, it missed measured formation enthalpies by 0.05 eV per atom and volumes by 1.5% on average. Its competing phases and elements may have used one too. Put on one zero, their energies agreed within 0.13 meV per atom in nine of ten, but about one magnetic run in fifty ended in another state."}, "notes": ["A learned potential took the relaxation's first steps, and DFT finished it. No distortion of lower symmetry was looked for, except any that an order of spins or orbitals brings, so the crystal may be unstable against one.", "The values with spin–orbit coupling rest on a further run, with no atom moved. All the others leave it out.", "The hull is built from a list of measured and predicted phases of these elements, in the same method. Most of those were relaxed by a learned potential and then loosely by DFT, which in a few left the potential's cell as it was.", "In our tests the cohesive energies of 22 transition metals missed by 0.4 eV per atom on average, and a compound carries its elements' errors in proportion.", "A label such as Pt1 counts that element's sites, in the structure's order.", "In an intermetallic compound, boride, carbide or silicide of a transition metal, the gap in r²SCAN can be too wide as well as too narrow."], "values": {"formation_energy_eV_per_atom": -0.914, "energy_above_hull_meV_per_atom": 14, "cohesive_energy_eV_per_atom": 5.89, "band_gap_eV": 0.79, "gap_is_direct": false, "least_direct_gap_eV": 0.97, "density_g_per_cm3": 11.37, "volume_Å3_per_atom": 20.77, "magnetic_order": "none", "formation_energy_with_spin_orbit_eV_per_atom": -0.914, "band_gap_with_spin_orbit_eV": 0.71, "least_direct_gap_with_spin_orbit_eV": 0.9, "dimensions_of_bonding": 3, "is_polar": true, "nearest_neighbours_Å": {"Ta–Pt": 2.58, "Pt–Sn": 2.68, "Sc–Pt": 2.75}, "neighbours": {"Sc": "4 Pt (2 at 2.75, 1 at 2.77 and 1 at 2.89 Å) and 6 Sn at 3.11 to 3.18 Å", "Ta": "4 Pt (1 at 2.58, 1 at 2.68 and 2 at 2.69 Å) and 6 Sn at 3.10 to 3.19 Å", "Pt1": "4 Sn (1 at 2.68, 2 at 2.73 and 1 at 2.75 Å), 3 Ta (1 at 2.68 and 2 at 2.69 Å) and 1 Sc at 2.89 Å", "Pt2": "1 Ta at 2.58 Å, 4 Sn (1 at 2.70, 2 at 2.72 and 1 at 2.80 Å) and 3 Sc (2 at 2.75 and 1 at 2.77 Å)", "Sn1": "4 Pt (2 at 2.72, 1 at 2.75 and 1 at 2.80 Å), 4 Sc (2 at 3.11, 1 at 3.12 and 1 at 3.18 Å) and 2 Ta at 3.17 Å", "Sn2": "4 Pt (1 at 2.68, 1 at 2.70 and 2 at 2.73 Å), 4 Ta (1 at 3.10, 2 at 3.18 and 1 at 3.19 Å) and 2 Sc at 3.13 Å"}, "lowest_mixture_of_other_formulas": [{"formula": "ScPtSn", "space_group": "F-43m", "share_of_atoms": 0.5, "formation_energy_eV_per_atom": -1.107, "structure_is_from": "OQMD"}, {"formula": "Ta4Pt5Sn5", "space_group": "I-4", "share_of_atoms": 0.424, "formation_energy_eV_per_atom": -0.567, "structure_is_from": "OQMD"}, {"formula": "Ta3Pt", "space_group": "Pm-3n", "share_of_atoms": 0.061, "formation_energy_eV_per_atom": -0.46, "structure_is_by_analogy": true}, {"formula": "Sn", "share_of_atoms": 0.015}], "energy_above_that_mixture_meV_per_atom": -92}, "structure": {"cell": {"a": 4.445, "b": 8.907, "c": 6.295}, "sites": [["Sc", "2a", 0, 0.1225, 0], ["Ta", "2a", 0, 0.6249, 0.0096], ["Pt", "2a", 0, 0.386, 0.2687], ["Pt", "2a", 0, 0.8635, 0.243], ["Sn", "2a", 0, 0.1218, 0.4953], ["Sn", "2a", 0, 0.6303, 0.5165]], "relaxed_in": "r²SCAN", "before_relaxation": {"source": "a calculated one from the Open Quantum Materials Database", "space_group": "Pmn2_1", "cell": {"a": 4.462, "b": 8.937, "c": 6.319}, "sites": [["Sc", "2a", 0, 0.123, 0], ["Ta", "2a", 0, 0.6254, 0.0074], ["Pt", "2a", 0, 0.3852, 0.2665], ["Pt", "2a", 0, 0.8645, 0.2427], ["Sn", "2a", 0, 0.1212, 0.4953], ["Sn", "2a", 0, 0.6301, 0.5143]]}}, "notes_on_the_results": {"notes": ["The formation energy is relative to hcp Sc (ferromagnetic in r²SCAN, unlike the real metal; the moments lower it by about 40 meV per atom), bcc Ta, fcc Pt and grey Sn.", "The crystal lies 14 meV per atom above another structure of this formula, one from our own calculations in space group I-42d. That structure has a formation energy of −0.929 eV per atom and 20.7 Å³ per atom, and is listed with 12 atoms in its primitive cell. On its own mesh of k-points, that structure's gap is 1.3 eV in r²SCAN.", "The ScPtSn in the mixture lies 28 meV per atom below a measured form, which is in space group P-62c (COD 7222598).", "The relaxed crystal is itself among the listed phases, one from OQMD.", "No moments survive from a start with parallel spins.", "The band gap is indirect, from the zone-boundary point k = (0, 0.5, 0) to the zone-boundary point k = (0.5, 0, 0). The least direct gap lies at Γ. Here k is in the reciprocal axes of the conventional cell."]}, "run_times": {"relaxation_and_ground_state": ["The learned potential PET-MAD, first guess at the structure, which DFT may not use (12 atoms): 9 s on 4 vCPUs (AMD EPYC).", "r²SCAN single point, 4 runs (12 atoms): from 12 s (48 k-points) to 36 s (192 k-points) on 4 vCPUs (AMD EPYC), summing to 1.7 min.", "r²SCAN relaxation (12 atoms, 80 k-points, 5 steps): 15 s on 16 vCPUs (AMD EPYC).", "r²SCAN single point with band energies (12 atoms, 96 k-points, bands at 127 k-points): 18 s on 16 vCPUs (AMD EPYC).", "r²SCAN single point with band energies, 2 runs (12 atoms, 96 k-points): 22 s (bands at 6 k-points) and 25 s (bands at 26 k-points) on 4 vCPUs (AMD EPYC).", "r²SCAN+SOC single point with band energies (12 atoms, 48 k-points, bands at 14 k-points): 24 s on 16 vCPUs (AMD EPYC).", "Together these used 26 vCPU-minutes."]}}